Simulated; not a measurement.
{"formula": "Ca2MgIr2In3", "space_group": "Cm", "property": "plasma frequency and Fermi velocity", "method": {"name": "r²SCAN", "program": "The DFT code and BoltzTraP2 26.3.1", "known_error": "In our tests on 28 metals, its plasma frequencies missed the measured ones by 13% in the median and were mostly too high, most of all in the magnets Fe and FeSn, at 1.7 and 2.6 times the measured."}, "notes": ["BoltzTraP2 interpolated the bands from 896 irreducible k-points. The sums over the Fermi surface are at 300 K, without spin–orbit coupling. The plasma frequency is Drude's, unscreened. All electrons are taken to have one mean free path λ, which isn't calculated. Correlations that make electrons heavier are left out."], "values": {"plasma_frequency_eV": 3.88, "rms_fermi_velocity_1e5_m_per_s": 5.31, "resistivity_times_mean_free_path_1e-16_ohm_m2": 18.9, "lowest_plasma_frequency_eV": 1.79, "highest_plasma_frequency_eV": 4.59, "resistivity_times_mean_free_path_along_best_axis_1e-16_ohm_m2": 12.3, "resistivity_times_mean_free_path_along_worst_axis_1e-16_ohm_m2": 67.1}, "structure": {"cell": {"a": 10.466, "b": 4.254, "c": 8.011, "beta": 90.39}, "sites": [["Ca", "2a", 0, 0, 0], ["Ca", "2a", 0.1263, 0, 0.5029], ["Mg", "2a", 0.4046, 0, 0.3086], ["Ir", "2a", 0.284, 0, 0.9996], ["Ir", "2a", 0.8427, 0, 0.5043], ["In", "2a", 0.4179, 0, 0.697], ["In", "2a", 0.7116, 0, 0.8049], ["In", "2a", 0.7159, 0, 0.2023]], "relaxed_in": "r²SCAN", "starting_structure": "a calculated one from the Open Quantum Materials Database"}, "ground_state": {"method": "r²SCAN", "program": "dft", "energy_above_hull_meV_per_atom": 17, "magnetic_order": "none"}, "notes_on_the_results": {"notes": ["The plasma frequency is 4.59 eV along b, 4.58 at 2° from the normal to the ab plane and 1.79 at 2° from a, with a root mean square of 3.88. On their own k-mesh, these sums have 0.46 states per eV and atom at the Fermi level.", "The resistivity times λ is 12.3 × 10⁻¹⁶ Ω m² along b, 16.0 at 2° from the normal to the ab plane and 67.1 at 2° from a, with a harmonic mean of 18.9."]}, "run_times": {"this_property": ["r²SCAN single point with band energies, 5 runs (8 atoms, 240 k-points): from 17 s (bands at 319 k-points) to 31 s (bands at 320 k-points) on 16 vCPUs (AMD EPYC), summing to 2.1 min.", "BoltzTraP2, band interpolation and Boltzmann transport, 3 runs (8 atoms): from 5 s (5 bands, 124 irreducible k-points) to 9 s (6 bands, 896 irreducible k-points) on 4 vCPUs (AMD EPYC), summing to 20 s.", "Together these used 35 vCPU-minutes."]}}